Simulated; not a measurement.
{"formula": "NH4CdPO4·H2O", "space_group": "Pnma", "property": "electronic permittivity and Born charges", "method": {"name": "HSE06 perturbation theory, with the ions held, on the structure from r²SCAN+rVV10", "program": "dft", "known_error": "In our tests of HSE06 on 19 crystals without moments, the electronic permittivity was typically 2% from the measured one, and at worst 35% too low, but no tested crystal was molecular or hydrogen-bonded."}, "notes": ["The indices and the reflectance, at normal incidence, hold well below the gap and above the vibrations, and the polarisability is by Clausius and Mossotti's relation. A single permittivity is a mean over directions, and the single index and the reflectance follow from the mean electronic permittivity. The principal indices are listed lowest first, and the birefringence is their spread.", "Tensors have x along a and y in the plane of a and b, and a Born tensor is that of the atom at its site's listed position, with a row for each direction of the field. An element's sites are numbered in the structure's order.", "The remaining notes are on the crystal's structure and ground state.", "The gap in r²SCAN+rVV10 is typically 20 to 30% too narrow, by our tests."], "caution": "Some of these results are doubtful; see the notes after them.", "values": {"electronic_permittivity": 2.57, "refractive_index": 1.6, "principal_refractive_indices": [1.585, 1.605, 1.621], "birefringence": 0.036, "reflectance_below_the_gap": 0.054, "electronic_polarisability_Å3_per_formula_unit": 10.4, "electronic_permittivity_tensor": [[2.51, 0, 0], [0, 2.58, 0], [0, 0, 2.63]], "born_charges_e": [{"site": "N", "mean": -0.79, "tensor": [[-0.74, 0, 0.03], [0, -0.65, 0], [-0.01, 0, -0.97]]}, {"site": "H1", "mean": 0.6, "tensor": [[0.62, 0, 0.6], [0, 0.22, 0], [0.45, 0, 0.98]]}, {"site": "H2", "mean": 0.61, "tensor": [[0.59, 0, -0.58], [0, 0.23, 0], [-0.45, 0, 1.02]]}, {"site": "H3", "mean": 0.46, "tensor": [[0.41, -0.25, 0], [-0.2, 0.72, -0.01], [-0.01, -0.01, 0.24]]}, {"site": "H4", "mean": 0.58, "tensor": [[0.34, -0.04, 0.04], [-0.1, 0.7, -0.24], [0.1, -0.25, 0.69]]}, {"site": "Cd", "mean": 2.32, "tensor": [[2.11, 0, 0.07], [0, 2.4, 0], [-0.01, 0, 2.44]]}, {"site": "P", "mean": 3.38, "tensor": [[3.51, 0, 0.03], [0, 3.31, 0], [0.15, 0, 3.32]]}, {"site": "O1", "mean": -1.1, "tensor": [[-0.95, 0, 0.14], [0, -1.18, 0], [0.12, 0, -1.17]]}, {"site": "O2", "mean": -1.65, "tensor": [[-1.35, 0, 0.49], [0, -1.2, 0], [0.5, 0, -2.41]]}, {"site": "O3", "mean": -1.84, "tensor": [[-2.44, 0, 0.15], [0, -1.4, 0], [0.1, 0, -1.67]]}, {"site": "O4", "mean": -1.81, "tensor": [[-1.44, 0.4, 0.24], [0.4, -2.28, -0.3], [0.26, -0.27, -1.7]]}]}, "structure": {"cell": {"a": 17.821, "b": 5.782, "c": 4.915}, "sites": [["N", "4c", 0.0131, 0.25, 0.247], ["H", "4c", 0.4816, 0.25, 0.0735], ["H", "4c", 0.4791, 0.25, 0.4261], ["H", "8d", 0.0456, 0.1034, 0.2451], ["H", "8d", 0.1479, 0.1161, 0.8212], ["Cd", "4c", 0.235, 0.25, 0.3682], ["P", "4c", 0.3547, 0.25, 0.79], ["O", "4c", 0.1412, 0.25, 0.7015], ["O", "4c", 0.335, 0.25, 0.0905], ["O", "4c", 0.4404, 0.25, 0.7521], ["O", "8d", 0.1796, 0.5356, 0.141]], "relaxed_in": "r²SCAN+rVV10", "starting_structure": "a calculated one from the Materials Project"}, "ground_state": {"method": "r²SCAN+rVV10", "program": "dft", "energy_above_hull_meV_per_atom": 0, "magnetic_order": "none"}, "notes_on_the_results": {"notes": ["Light that passes straight through the layers has indices of 1.605 and 1.621, which differ by 0.016.", "The structure's stability wasn't tested in HSE06. In r²SCAN+rVV10 a vibration at Γ is imaginary, at 137i cm⁻¹."]}, "run_times": {"this_property": ["HSE06 single point (56 atoms, 9 k-points): 30 s on 16 vCPUs (Intel Xeon).", "HSE06 DFPT permittivity and Born charges with their ground state (56 atoms, 9 k-points, further k-points of its own for the field's response): 2.2 min on 32 vCPUs (Intel Xeon).", "Together these used 78 vCPU-minutes."]}}